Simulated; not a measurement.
{"material": "HfO2 with Ba on 3.12% of the cation sites and compensating vacancies on 1.56% of the O sites, as a (001) film at +1% biaxial strain", "series": ["Fluorite oxides with 1 Ba on cation sites and 1 anion vacancy, in a cell of 32 formula units, as a (001) film at +1% strain: the host changes", "HfO2 with 1 X on cation sites and 1 anion vacancy, in a cell of 32 formula units, as a (001) film at +1% strain: the element X changes", "HfO2 with 1 Ba on cation sites and 1 anion vacancy, in a cell of 32 formula units, as a (001) film: the strain changes"], "method": "Plane-wave PAW DFT in our DFT code, with static nuclei, in a neutral periodic cell of 32 formula units, Hf31BaO63. Structures were searched with the learned potential PET-MAD, which also proposed the steps, and relaxed on r²SCAN+rVV10's forces at the k-point (¼, ¼, ¼). Values in r²SCAN, PBEsol and LDA are each relaxed again in that functional, on its own lattice, and HSE06's are single points on the r²SCAN+rVV10 structures. Energies, gaps and charges are taken on four k-points that include Γ, after a search for lower electronic states, which also tries spin in the main method, and in the others if the gap is narrow. A gap is between the last filled and the first empty level there, a defect's included. The smooth cutoff is centred at 570 eV, or 510 eV in HSE06. The film is a bulk cell with no surfaces, whose plane is held at this strain from the same composition's stress-free polar phase (positive is tensile). It can stretch and shear out of that plane. The polar phase's long axis is a, its polar and spacer layers alternate along b, and its polar axis is c. Space groups are those of the pure oxides. The starting state was tested for a plateau by relaxing its atoms further, towards 0.001 eV/Å, and then its cell if they moved, and any fall of over 0.5 meV per formula unit was kept. The reversed states and any minimum on a route weren't tested so. The cations are in one fixed quasi-random arrangement. Coordinations are Hoppe's effective ones, with their weighted bond lengths. The dopants' and vacancies' sites aren't searched again in the reversed state, so it can differ in energy. Uniform reversal is a climbing elastic band on which the rows of anions along c are held in step, as is the ions' net shift along a and b. The atoms are otherwise free. A barrier is its top over the starting state. That top wasn't tested for a second unstable direction, so a lower way may lie beside it. The polarisation is half the charge that a reversal moves along c, by Berry phases. Those phases, and the images' and the reversed state's energies, are at (¼, ¼, ¼). The steepest slope is the field along c at which the band's own path would run downhill throughout. Nothing is relaxed in a field, so it only estimates the intrinsic coercive field. Real films switch by nuclei and moving walls, at lower fields. The free path holds no atoms, and its barrier depends on the cell's size. It was searched with PET-MAD, on which its way between the saddles rests. The other methods have only the saddle that is highest in the main one.", "known_errors": ["The checks against measurements give mean differences, for r²SCAN+rVV10 unless another method is named. Our marks were set beforehand. A value's is in brackets, and changes between compositions or stresses have to be within 50% of their size, with 80% going the right way.", "The polarisation by the tetragonal route, against spontaneous ones inferred from Y-doped HfO2 films: 12% off on 3 values (mark 20%). This met our marks.", "That polarisation, against √3 times the remanent one of (111) HfO2 films with Ce, Y or Zr: 2.1 times as large on 5 values (mark 20%); the changes are 46% off; 2 of 2 go the right way. This missed our marks. A remanent value counts only the part of a film that is polar and switches.", "The steepest slope of a uniform reversal's energy against its polarisation, on the route where it's least, against the coercive fields along c of (111) HfO2 films with Ce, Y or Zr: 7.7 times as large on 5 values (mark 50%). This missed our marks. Films switch by nuclei and moving walls.", "Barriers have no measured values. Other dopants weren't checked, nor the effects of vacancies or strain.", "VASP's r²SCAN+rVV10 differs by 4% on 22 barriers (of 74 meV per formula unit on average).", "In undoped crystals, on 24 barriers (of 106 meV per formula unit on average), the differences from the RPA are 5% for r²SCAN+rVV10, 7% for r²SCAN, 5% for PBEsol, 9% for LDA and 12% for HSE06.", "The free path is searched twice, the second time harder, and the lower sound one is kept. ", "Our DFT code warns that the Berry phases' mesh is coarse, but 2×2×4 k-points changed 15 polarisations by 0.3% at most.", "Another quasi-random arrangement of the dopants changed 48 uniform barriers by 11% on average, and 37 meV per formula unit at most."], "doubts": ["Some of these results are doubtful; see the notes after them."], "starting_state": {"r²SCAN+rVV10": {"a_b_c_A": [5.305, 5.069, 5.041], "angles_deg": [90.1, 90.1, 90.0], "volume_per_cation_site_A3": 33.89, "by_element": {"Ba": {"coordination": 7.0, "bond_A": 2.599, "bader_charge_e": 1.53}, "Hf": {"coordination": 6.6, "bond_A": 2.135, "bader_charge_e": 2.73}, "O": {"coordination": 3.3, "bond_A": 2.135, "bader_charge_e": -1.37}}, "mean_anion_shifts_from_fluorite_A": {"tetragonal_along_a": 0.36, "polar_along_c": 0.278, "antipolar_along_c": 0.281}, "mean_stress_in_the_plane_GPa": 4.3}, "gap_eV": {"r²SCAN+rVV10": 4.42, "HSE06": 5.5}}, "uniform_reversal": {"by the tetragonal structure": {"motion": "The threefold oxygens go back through their fluorite sites, and the same layers end polar.", "barrier_meV_per_formula_unit": {"r²SCAN+rVV10": 80.4, "LDA": 77.8, "HSE06": 70.0}, "polarisation_uC_per_cm2": {"r²SCAN+rVV10": 45.3, "r²SCAN": 43.1, "PBEsol": 45.9, "LDA": 48.7}, "steepest_slope_as_a_field_there_and_back_MV_per_cm": {"r²SCAN+rVV10": [13.9, 16.4]}, "reversed_state's_energy_meV_per_formula_unit": {"r²SCAN+rVV10": 48.3, "r²SCAN": 44.6, "PBEsol": 41.4, "LDA": 44.8}, "no_field": "In r²SCAN, PBEsol and LDA the band takes another way, or is too irregular for one.", "r²SCAN+rVV10": {"tetragonal_minimum": "none, so the band may pass by other structures", "anions'_mean_travel_against_the_cations_A": 0.51, "effective_charge_of_an_anion_over_that_travel_e": -1.91, "images": {"charge_switched_uC_per_cm2": [0.0, 5.4, 11.5, 18.2, 25.2, 32.2, 38.0, 42.8, 48.3, 52.0, 55.3, 58.8, 61.7, 63.4, 70.0, 76.1, 81.2, 85.5, 90.6], "energy_meV_per_formula_unit": [0.0, 6.7, 22.9, 42.4, 59.5, 71.0, 76.7, 78.1, 76.9, 78.7, 80.4, 77.8, 71.0, 62.4, 59.6, 63.8, 60.7, 53.1, 48.3], "largest_force_left_eV_per_A": 0.07}}, "top": {"r²SCAN+rVV10": {"a_b_c_A": [5.305, 5.069, 5.077], "angles_deg": [90.3, 88.1, 90.0], "volume_per_cation_site_A3": 34.12, "by_element": {"Ba": {"coordination": 7.1, "bond_A": 2.572, "bader_charge_e": 1.53}, "Hf": {"coordination": 6.1, "bond_A": 2.115, "bader_charge_e": 2.73}, "O": {"coordination": 3.1, "bond_A": 2.118, "bader_charge_e": -1.37}}, "mean_anion_shifts_from_fluorite_A": {"tetragonal_along_a": 0.327, "polar_along_c": -0.032, "antipolar_along_c": -0.064}, "mean_stress_in_the_plane_GPa": 1.3}, "gap_eV": {"r²SCAN+rVV10": 4.61, "HSE06": 5.73}}}, "with the layers changing roles": {"motion": "The spacer layers turn polar as the polar ones turn into spacers. Halfway is the Pbcn structure, or the tetragonal one where the antipolar shift vanishes.", "barrier_meV_per_formula_unit": {"r²SCAN+rVV10": 40.3, "HSE06": 30.6}, "HSE06_along_the_band": {"about": "The r²SCAN+rVV10 top is image 14, where the start is 0. HSE06 was run on each inner image whose r²SCAN+rVV10 energy over the start is positive and exceeds 80% of HSE06's at that top, and its highest counts as its top. Its own path wasn't relaxed.", "energy_by_image_meV_per_formula_unit": {"3": 21.0, "4": 18.4, "5": 11.7, "6": 13.1, "7": 6.3, "12": 9.9, "13": 20.1, "14": 25.5, "15": 26.1, "16": 24.9, "17": 26.9, "18": 30.6, "19": 29.7, "20": 24.5, "the band's end": 22.0}}, "polarisation_uC_per_cm2": {"r²SCAN+rVV10": 45.8, "r²SCAN": 43.4, "PBEsol": 46.2, "LDA": 49.2}, "steepest_slope_as_a_field_there_and_back_MV_per_cm": {"r²SCAN+rVV10": [16.6, 9.9], "r²SCAN": [17.9, 10.8], "PBEsol": [18.5, 11.1], "LDA": [19.3, 12.3]}, "reversed_state's_energy_meV_per_formula_unit": {"r²SCAN+rVV10": 25.0, "r²SCAN": 21.8, "PBEsol": 22.6, "LDA": 26.5}, "antipolar_shift_near_halfway_A": {"r²SCAN+rVV10": 0.26, "r²SCAN": 0.26, "PBEsol": 0.26, "LDA": 0.25}, "r²SCAN+rVV10": {"anions'_mean_travel_against_the_cations_A": 0.517, "effective_charge_of_an_anion_over_that_travel_e": -1.91, "images": {"charge_switched_uC_per_cm2": [0.0, 4.3, 8.2, 12.9, 23.2, 30.1, 34.9, 39.8, 44.1, 48.3, 52.1, 56.9, 62.1, 67.6, 71.5, 75.7, 79.2, 82.5, 85.1, 88.4, 91.7], "energy_meV_per_formula_unit": [0.0, 6.5, 19.6, 28.9, 27.9, 21.0, 27.5, 22.4, 14.0, 5.3, 1.5, 14.0, 28.6, 37.3, 40.3, 38.4, 33.7, 35.2, 38.5, 36.6, 29.6, 25.0], "largest_force_left_eV_per_A": 0.06}}, "top": {"r²SCAN+rVV10": {"a_b_c_A": [5.305, 5.069, 5.125], "angles_deg": [90.4, 84.9, 90.0], "volume_per_cation_site_A3": 34.32, "by_element": {"Ba": {"coordination": 6.1, "bond_A": 2.549, "bader_charge_e": 1.53}, "Hf": {"coordination": 6.3, "bond_A": 2.112, "bader_charge_e": 2.72}, "O": {"coordination": 3.2, "bond_A": 2.116, "bader_charge_e": -1.36}}, "mean_anion_shifts_from_fluorite_A": {"tetragonal_along_a": 0.394, "polar_along_c": -0.096, "antipolar_along_c": 0.278}, "mean_stress_in_the_plane_GPa": -1.3}, "gap_eV": {"r²SCAN+rVV10": 4.3, "HSE06": 5.37}}}, "across the cation planes": {"motion": "The threefold oxygens go on through a plane of cations, by the Pbcm structure. That moves charge the opposite way to the other two routes.", "barrier_meV_per_formula_unit": {"r²SCAN+rVV10": 162.3, "r²SCAN": 176.8, "PBEsol": 162.4, "LDA": 156.5, "HSE06": 192.0}, "polarisation_uC_per_cm2": {"r²SCAN+rVV10": 66.2, "r²SCAN": 68.0, "PBEsol": 66.1, "LDA": 65.2}, "steepest_slope_as_a_field_there_and_back_MV_per_cm": {"r²SCAN+rVV10": [18.7, 17.8], "r²SCAN": [20.0, 18.7], "PBEsol": [19.4, 18.0], "LDA": [19.4, 18.3]}, "reversed_state's_energy_meV_per_formula_unit": {"r²SCAN+rVV10": -0.1, "r²SCAN": -0.1, "PBEsol": -0.1, "LDA": -0.1}, "r²SCAN+rVV10": {"anions'_mean_travel_against_the_cations_A": 0.684, "effective_charge_of_an_anion_over_that_travel_e": -2.08, "images": {"charge_switched_uC_per_cm2": [0.0, 7.8, 18.2, 31.5, 47.4, 65.3, 83.8, 100.4, 114.3, 124.8, 132.5], "energy_meV_per_formula_unit": [0.0, 9.9, 43.7, 95.5, 142.7, 161.9, 142.1, 94.1, 42.9, 9.7, -0.1], "largest_force_left_eV_per_A": 0.07}}, "top": {"r²SCAN+rVV10": {"a_b_c_A": [5.305, 5.069, 4.915], "angles_deg": [90.9, 90.0, 90.0], "volume_per_cation_site_A3": 33.05, "by_element": {"Ba": {"coordination": 7.5, "bond_A": 2.627, "bader_charge_e": 1.52}, "Hf": {"coordination": 6.2, "bond_A": 2.126, "bader_charge_e": 2.72}, "O": {"coordination": 3.1, "bond_A": 2.118, "bader_charge_e": -1.36}}, "mean_anion_shifts_from_fluorite_A": {"tetragonal_along_a": 0.358, "polar_along_c": 0.601, "antipolar_along_c": 0.599}, "mean_stress_in_the_plane_GPa": 4.8}, "gap_eV": {"r²SCAN+rVV10": 3.87, "HSE06": 4.95}}}}, "easiest_uniform_route": {"r²SCAN+rVV10": "with the layers changing roles", "HSE06": "with the layers changing roles"}, "lowest_free_path_found": {"search": "PET-MAD relaxed 14 paths, towards 3 reversed states. The one that was kept, by its r²SCAN+rVV10 top, began as the route across the cation planes, taken by single rows of oxygen. It has 8 high summits in PET-MAD, of which r²SCAN+rVV10 refined 2.", "barrier_meV_per_formula_unit": {"r²SCAN+rVV10": 33.1, "PBEsol": 30.7, "LDA": 31.8}, "PET-MAD": {"deepest_well_on_the_way_under_both_polar_states_meV_per_formula_unit": 39}, "r²SCAN+rVV10": {"barrier_eV_per_cell": 1.06, "barrier_over_the_lowest_uniform_one": 0.82, "rows_of_oxygen_at_the_top": {"under a fifth of the way": 5, "on their way": 3, "over four fifths of the way": 0}}, "top": {"r²SCAN+rVV10": {"a_b_c_A": [5.305, 5.069, 5.045], "angles_deg": [92.6, 90.1, 90.0], "volume_per_cation_site_A3": 33.88, "by_element": {"Ba": {"coordination": 7.0, "bond_A": 2.605, "bader_charge_e": 1.53}, "Hf": {"coordination": 6.6, "bond_A": 2.134, "bader_charge_e": 2.72}, "O": {"coordination": 3.3, "bond_A": 2.133, "bader_charge_e": -1.36}}, "mean_anion_shifts_from_fluorite_A": {"tetragonal_along_a": 0.347, "polar_along_c": 0.39, "antipolar_along_c": 0.39}, "mean_stress_in_the_plane_GPa": 4.9}, "gap_eV": {"r²SCAN+rVV10": 4.52, "HSE06": 5.62}}}, "changes": {"from": "HfO2 with Ba on 3.12% of the cation sites and compensating vacancies on 1.56% of the O sites, as a (001) film at 0% biaxial strain", "the barrier to uniform reversal by the tetragonal structure, in meV per formula unit": {"r²SCAN+rVV10": 1.7, "LDA": 5.0, "HSE06": -0.5, "methods_agree_on_the_sign": "too close to tell among these, but there is no value in r²SCAN and PBEsol"}, "the barrier to uniform reversal with the layers changing roles, in meV per formula unit": {"r²SCAN+rVV10": -24.1, "HSE06": -16.8, "methods_agree_on_the_sign": "yes"}, "the barrier to uniform reversal across the cation planes, in meV per formula unit": {"r²SCAN+rVV10": 2.1, "r²SCAN": 4.7, "PBEsol": 2.2, "LDA": -0.2, "HSE06": 6.1, "methods_agree_on_the_sign": "too close to tell"}, "the barrier on the lowest free path found, in meV per formula unit": {"r²SCAN+rVV10": -3.5, "r²SCAN": -3.0, "PBEsol": -3.8, "LDA": -4.0, "methods_agree_on_the_sign": "yes"}, "the polarisation that reverses by the tetragonal structure, in μC/cm²": {"r²SCAN+rVV10": -3.3, "r²SCAN": -3.6, "PBEsol": -3.0, "LDA": -1.9, "methods_agree_on_the_sign": "yes"}, "the polarisation that reverses across the cation planes, in μC/cm²": {"r²SCAN+rVV10": 1.3, "r²SCAN": 1.7, "PBEsol": 1.2, "LDA": 0.7, "methods_agree_on_the_sign": "yes"}}, "r²SCAN+rVV10_structure_at_the_top_with_the_layers_changing_roles": {"cell_A": [[10.611, 0.0, 0.0], [0.0, 10.139, 0.0], [0.918, -0.068, 10.209]], "fractional_positions": {"Ba": "0.9865 0.9683 0.9848", "Hf": "0.0244 0.9921 0.5435; 0.9843 0.2272 0.2558; 0.9780 0.2684 0.7796; 0.0100 0.4924 0.0424; 0.0311 0.4793 0.5210; 0.9777 0.7560 0.2785; 0.9989 0.7192 0.7401; 0.2182 0.0001 0.2693; 0.2480 0.0268 0.7549; 0.2551 0.2632 0.0406; 0.2816 0.2658 0.5222; 0.2335 0.5233 0.2577; 0.2318 0.4941 0.7862; 0.2718 0.7707 0.0233; 0.2718 0.7672 0.5383; 0.5214 0.9887 0.0240; 0.5212 0.9872 0.5388; 0.4819 0.2286 0.2563; 0.4808 0.2607 0.7840; 0.5052 0.4849 0.0396; 0.5264 0.4834 0.5299; 0.4742 0.7472 0.2744; 0.4928 0.7290 0.7585; 0.7226 0.0093 0.2721; 0.7391 0.0246 0.7599; 0.7591 0.2712 0.0416; 0.7792 0.2671 0.5282; 0.7326 0.5200 0.2694; 0.7321 0.5002 0.7877; 0.7525 0.7559 0.0416; 0.7694 0.7685 0.5408", "O": "0.1437 0.1254 0.1335; 0.0576 0.0925 0.3694; 0.1846 0.1002 0.5836; 0.0791 0.1156 0.8184; 0.1071 0.3745 0.1705; 0.1952 0.4039 0.4195; 0.1194 0.3603 0.6583; 0.1319 0.3639 0.9164; 0.1586 0.6099 0.1017; 0.0644 0.6021 0.3590; 0.1575 0.6145 0.6349; 0.0674 0.6026 0.8747; 0.1155 0.8539 0.1639; 0.1623 0.8742 0.4181; 0.1206 0.8661 0.6681; 0.2049 0.8977 0.9032; 0.4065 0.1446 0.0951; 0.3136 0.1529 0.3492; 0.4151 0.1422 0.6313; 0.3165 0.1651 0.8696; 0.3586 0.3823 0.1656; 0.4451 0.3493 0.4186; 0.3677 0.3927 0.6604; 0.3838 0.3980 0.9126; 0.3958 0.6351 0.1294; 0.3128 0.6557 0.3708; 0.4178 0.6420 0.6029; 0.3213 0.6498 0.8562; 0.3605 0.8944 0.1557; 0.4139 0.8760 0.4168; 0.3745 0.8849 0.6635; 0.4511 0.8461 0.9190; 0.6417 0.1216 0.1277; 0.5591 0.0957 0.3684; 0.6706 0.1100 0.6001; 0.5666 0.0988 0.8531; 0.6084 0.3719 0.1670; 0.6919 0.4034 0.4238; 0.6185 0.3650 0.6644; 0.6329 0.3621 0.9133; 0.6467 0.6102 0.1159; 0.5638 0.6037 0.3639; 0.6607 0.6163 0.6356; 0.5736 0.6007 0.8783; 0.6024 0.8642 0.1591; 0.6659 0.8801 0.4199; 0.6221 0.8699 0.6706; 0.7128 0.9144 0.9307; 0.8889 0.1495 0.1117; 0.8121 0.1535 0.3579; 0.9125 0.1457 0.6228; 0.8187 0.1652 0.8665; 0.8596 0.3906 0.1692; 0.9427 0.3478 0.4194; 0.8669 0.3970 0.6615; 0.8796 0.4046 0.9168; 0.8981 0.6434 0.1231; 0.8126 0.6569 0.3725; 0.9184 0.6391 0.5967; 0.8256 0.6705 0.8616; 0.8414 0.8725 0.1782; 0.9152 0.8738 0.4321; 0.8755 0.8847 0.6861"}}, "notes_on_the_results": {"doubts": ["In r²SCAN the band by the tetragonal structure settled on another way than in r²SCAN+rVV10, so its top (71.6 meV per formula unit) isn't counted as this route's barrier.", "In PBEsol the band by the tetragonal structure settled on another way than in r²SCAN+rVV10, so its top (71.2 meV per formula unit) isn't counted as this route's barrier.", "In PET-MAD the free path passes through a structure 39 meV per formula unit below both polar states. The barrier that is given counts from the start, and the climb out of that structure is larger."]}, "run_times": ["tighter r²SCAN+rVV10 relaxations of the phases in our DFT code, 7 runs (95 atoms): 55 to 197 s each on 8 vCPUs (AMD EPYC, Intel Xeon).", "one route's r²SCAN+rVV10 relaxations and elastic bands in our DFT code, with starts and steps from PET-MAD, 3 runs (95 atoms): 1,640 to 3,421 s each on 8 vCPUs (AMD EPYC, Intel Xeon).", "a search for paths with PET-MAD, and its r²SCAN+rVV10 saddles in our DFT code, 2 runs (95 atoms): 1,605 to 2,207 s each on 16 vCPUs (AMD EPYC).", "r²SCAN+rVV10 single points in our DFT code, with a search for lower electronic states and Bader charges (95 atoms): 4,867 s on 8 vCPUs (Intel Xeon).", "the phases, bands and saddle relaxed again in r²SCAN, in our DFT code, with steps from PET-MAD (95 atoms): 4,439 s on 8 vCPUs (AMD EPYC).", "tighter r²SCAN relaxations of the phases in our DFT code (95 atoms): 273 s on 8 vCPUs (Intel Xeon).", "r²SCAN single points in our DFT code, with a search for lower electronic states (95 atoms): 2,309 s on 8 vCPUs (Intel Xeon).", "the phases, bands and saddle relaxed again in PBEsol, in our DFT code, with steps from PET-MAD (95 atoms): 4,721 s on 8 vCPUs (Intel Xeon).", "tighter PBEsol relaxations of the phases in our DFT code (95 atoms): 283 s on 8 vCPUs (Intel Xeon).", "PBEsol single points in our DFT code, with a search for lower electronic states (95 atoms): 518 s on 8 vCPUs (Intel Xeon).", "the phases, bands and saddle relaxed again in LDA, in our DFT code, with steps from PET-MAD (95 atoms): 2,418 s on 8 vCPUs (Intel Xeon).", "tighter LDA relaxations of the phases in our DFT code (95 atoms): 463 s on 8 vCPUs (Intel Xeon).", "LDA single points in our DFT code, with a search for lower electronic states (95 atoms): 1,484 s on 8 vCPUs (Intel Xeon).", "HSE06 single points in our DFT code, with a search for lower electronic states (95 atoms): 8,193 s on 16 vCPUs (Intel Xeon).", "r²SCAN+rVV10 single points in our DFT code, with a search for lower electronic states and Berry phases (95 atoms): 3,107 s on 8 vCPUs (Intel Xeon).", "r²SCAN single points in our DFT code, with a search for lower electronic states and Berry phases (95 atoms): 4,157 s on 8 vCPUs (AMD EPYC).", "PBEsol single points in our DFT code, with a search for lower electronic states and Berry phases (95 atoms): 901 s on 8 vCPUs (AMD EPYC).", "LDA single points in our DFT code, with a search for lower electronic states and Berry phases (95 atoms): 5,261 s on 8 vCPUs (Intel Xeon).", "HSE06 single points in our DFT code, with a search for lower electronic states, 2 runs (95 atoms): 14 to 121 s each on one H100."]}